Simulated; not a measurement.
{"formula": "La4RhTe3", "space_group": "P2/c", "property": "orbital make-up of the electronic states", "method": {"name": "r²SCAN+rVV10, with Löwdin's projections of the states", "program": "our DFT code", "known_error": "In our tests on 61 crystals, our DFT code and VASP agreed within 0.05 eV on a centre and 1 point on a share nine times in ten, but another choice of orbitals often changes a share by 10 to 60% of itself, and typically moves a centre by 0.1 eV, or by 0.3 for an early metal's d and 0.7 for a metal's p."}, "notes": ["Our DFT code projects the states on free atoms' orbitals, made orthogonal by Löwdin's method, and our own script averages over energy, so counts and shares are approximate.", "A shell's centre is the mean energy of the middle 80% of its filled states, over all its element's atoms, and its marks are the means around their 10% and 90% points. Its count includes its share of the bonds, so a formally empty shell has one too.", "Energies are from the Fermi level, and states are counted down to −12 eV, or −17 for La 5d, Te 5s and Te 5p. A shell may have gaps between its marks, so its centre is a mean and needn't be a level. Weight in a distant band can pull a mark far out, and the centre too.", "Densities of states are of both spins, and are converged to about 5%, except beside narrow peaks and in dips. Those at the Fermi level are averaged over about 0.1 eV, so beside a steep edge they take in its tail.", "The rest of the states lies in shells that aren't named, such as most elements' outer s, or in no orbital, as between the atoms. Most metals' empty p shells aren't projected on, so their neighbours' counts and shares take in part of that weight.", "The d shell of La is wide enough to take in part of the neighbours' states, so its weight in the filled states and at the Fermi level can be too high.", "The f shell of La is empty in the free atom, so its count is mixed in from other states, and its weight in the filled states and at the Fermi level depends much on the projection.", "These states are calculated without spin–orbit coupling, which would split Te 5p."], "caution": "The crystal's structure or ground state is in some doubt; see the notes after the results.", "structure": {"cell": {"a": 7.963, "b": 9.107, "c": 7.618, "beta": 108.92}, "sites": [["La", "4g", 0.2114, 0.1124, 0.0163], ["La", "4g", 0.2351, 0.3509, 0.4809], ["Rh", "2e", 0, 0.125, 0.25], ["Te", "2e", 0, 0.6198, 0.25], ["Te", "2f", 0.5, 0.3827, 0.25], ["Te", "2f", 0.5, 0.8775, 0.25]], "relaxed_in": "r²SCAN+rVV10", "starting_structure": "a calculated one from the Alexandria database"}, "values": {"filled_shells": {"La 5d": {"electrons_per_atom": 2.1, "centre_eV": -2.59, "lower_mark_eV": null, "upper_mark_eV": -0.2}, "La 4f": {"electrons_per_atom": 0.2, "centre_eV": -2.3, "lower_mark_eV": -3.7, "upper_mark_eV": -0.2}, "Rh 4d": {"electrons_per_atom": 8.3, "centre_eV": -2.55, "lower_mark_eV": -3.1, "upper_mark_eV": -2.2}, "Te 5s": {"electrons_per_atom": 1.6, "centre_eV": -11.84, "lower_mark_eV": -12.2, "upper_mark_eV": -11.6}, "Te 5p": {"electrons_per_atom": 4.4, "centre_eV": -3.58, "lower_mark_eV": -4.5, "upper_mark_eV": -2.5}}, "states_at_the_fermi_level_per_eV_per_atom": 0.58, "mean_states_per_eV_per_atom_in_ranges_from_the_fermi_level": {"−1.5 to 0 eV": 0.26, "−0.3 to 0 eV": 0.75, "0 to 0.3 eV": 0.63, "0 to 1.5 eV": 0.96}, "shares_at_the_fermi_level_percent": {"La 5d": 73, "La 4f": 6, "Te 5p": 4, "Rh 4d": 3, "the rest": 13}, "states_at_the_fermi_level_per_eV_per_atom_of_its_element": {"La 5d": 0.84, "La 4f": 0.074, "Rh 4d": 0.15, "Te 5s": 0.005, "Te 5p": 0.062}}, "ground_state": {"method": "r²SCAN+rVV10", "program": "our DFT code", "energy_above_hull_meV_per_atom": 31, "magnetic_order": "ferromagnetic", "kind_of_order_is_decided_in_this_method": false}, "notes_on_the_results": {"notes": ["Part of La 5d lies far down, among the s bands, which pull its lower mark down to −6.6 eV, so that isn't given as a value.", "Within 1.5 eV of the Fermi level the density of states, per eV and atom and averaged over about 0.1 eV, is highest (2.55) at the upper end of that range. Unaveraged, it is under 0.002, as in a gap or a very light band, from about −1.38 to −0.78 eV.", "The remaining notes are on the crystal's structure and ground state.", "The magnetic order is undecided, since the lowest states are too close to rank with confidence. DFT often gives a metal weak moments that the real one lacks, so this one's may not be real."]}, "run_times": {"this_property": ["Our DFT code, r²SCAN+rVV10 single point with density of states (16 atoms, 100 k-points, 648-point k-mesh for the density of states, spin-polarised): 16 min on 16 vCPUs (AMD EPYC)."]}}